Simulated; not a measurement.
{"formula": "YSc2N3", "space_group": "P-3m1", "property": "point defect", "of": {"defect": "N vacancy", "site": ["N", "1b", 0, 0, 0.5]}, "method": {"name": "r²SCAN supercell at one k-point, searched from several starting structures in PBEsol, corrected for its size, and set against HSE06's band edges", "program": "VASP 6.6.1, with our DFT code for the band edges and the permittivity, and pydefect 0.10.1 for the correction", "known_error": "Seven anion vacancies' levels were 0.6 eV from measured ones on average; formation energies were 0.5 eV off for Schottky and Frenkel pairs, nearly all in halides, and a like calculation of neutral oxygen vacancies was 0.8 eV off."}, "caution": "Some of these results are doubtful; see the notes after them.", "structure": {"cell": {"a": 3.278, "c": 8.029}, "sites": [["Y", "1a", 0, 0, 0], ["Sc", "2d", "1/3", "2/3", 0.3404], ["N", "1b", 0, 0, 0.5], ["N", "2d", "1/3", "2/3", 0.8198]], "relaxed_in": "r²SCAN", "starting_structure": "a calculated one from the Open Quantum Materials Database"}, "values": {"host_band_gap_eV": 0.91, "stable_charges": [3, 2, 1], "further_charges_may_be_stable": true, "transition_levels": [{"charges": "+3/+2", "above_valence_band_eV": 0.13, "below_conduction_band_eV": 0.79}, {"charges": "+2/+1", "above_valence_band_eV": null, "below_conduction_band_eV": null}], "formation_energy_with_fermi_level_at_valence_band_top_eV": {"+3": -2.55, "+2": -2.42, "+1": null}, "formation_energy_with_fermi_level_in_mid_gap_eV": -1.51, "growth_for_these_energies": {"favours_the_defect": "most", "chemical_potentials_from_elements_at_0_K_eV": {"N": -3.92}, "in_equilibrium_with": ["the phases into which the crystal would decompose, in its place", "elemental Y", "solid YN from the Materials Project"]}, "opposite_growth": {"chemical_potentials_from_elements_at_0_K_eV": {"N": -1.03}, "in_equilibrium_with": ["the phases into which the crystal would decompose, in its place", "N₂ gas at 1000 K and 1 bar"], "adds_to_formation_energy_eV": 2.89}, "unpaired_electrons": {"+3": 0, "+2": 1}}, "ground_state": {"method": "r²SCAN", "program": "our DFT code", "energy_above_hull_meV_per_atom": 54, "magnetic_order": "none"}, "notes_on_the_results": {"notes": ["Its formation energy is below zero at every Fermi level, so either the crystal takes up this defect in bulk, or a competing phase that would limit it isn't listed.", "Charges from +3 to +1 were calculated, in a supercell of 54 atoms whose images lie 9.8 Å apart. There, at one mean-value k-point, away from Γ, VASP relaxed six defect structures with PBEsol, and then, with r²SCAN, the best at each charge that the defect held. A relaxation stops, often at its first step in the second functional, once it is predicted to gain under 4 meV more in the first or 8 meV in the second, and that gain is counted. One that runs out of steps may have up to 50 meV left. The size correction (after Kumagai and Oba) uses a static permittivity of 59. Of two sites it is on the one that is lowest at a charge of +3, by 0.11 eV in PBEsol. Its other charges were started only there, and on another site its levels may differ.", "Aligned by the mean electrostatic potential, HSE06's valence-band top lies 0.42 eV below r²SCAN's, and its conduction-band bottom 0.13 eV above r²SCAN's, whose gap is 0.36 eV with the supercell's settings. Unless it is said below, a deep level stays put while those edges move, so its depth changes by that edge's shift.", "The level (+2/+1) isn't given: a further electron may well be held like the one before it, but this method can't show how deeply. It isn't known whether the defect can turn negative.", "At a charge of +3, its 6 nearest Sc (at first 2.29 Å away) move about 0.2 Å outwards. At a charge of +2, with one unpaired electron and 72% of the atoms' spin on six Sc, its 6 nearest Sc (at first 2.29 Å away) move about 0.15 Å outwards.", "These energies put the crystal 54 meV per atom above its competing phases of other formulas, so it is taken as level with them, which narrows the chemical potentials' range or fixes them.", "That near the valence-band top, and at so high a charge, (+3/+2) may not lie in the gap at all, given the error of the correction for the cell's size.", "These further numbers aren't settled. By r²SCAN's own states, at +3, +2 and +1, (+2/+1) lies 0.15 eV inside the conduction band.", "Whether a charge more negative than +1 is stable isn't known, since that turns on an energy that this method can't give.", "These numbers aren't settled, and are only for information. With the Fermi level at the valence-band top, the formation energy came out at −1.51 eV or less at a charge of +1 and −0.60 eV or less at 0. A bound isn't a run's energy, but that of the next charge with a weakly bound carrier added.", "N₂ is taken as no richer than at 1000 K and 1 bar, and all else is at 0 K. No growth is in equilibrium with so unstable a crystal. Its own atoms' chemical potentials are on average 0.05 eV higher than those that are used, and one element's may be many times that, which would shift the formation energies, but not the levels.", "The level (+3/+2) lies inside r²SCAN's own valence band, and would leave the gap if it moved with that edge to HSE06's.", "The remaining notes are on the crystal's structure and ground state.", "In r²SCAN, a gap as narrow as this crystal's is often half the real one, or less."]}, "run_times": {"this_property": ["Our DFT code, r²SCAN single point (6 atoms, 144 k-points): 7 s on 4 vCPUs (Intel Xeon Platinum 8488C).", "Our DFT code, HSE06 single point with band energies (6 atoms, 243 k-points, bands at 1 k-point): 19 s on 16 vCPUs (AMD EPYC).", "Our DFT code, r²SCAN single point with band energies (6 atoms, 243 k-points, bands at 4 k-points): 4 s on 4 vCPUs (Intel Xeon 6975P-C).", "Our DFT code, r²SCAN DFPT Γ-point phonons, permittivity and Born charges with their ground state (6 atoms, 400 k-points, 1,176-point k-mesh for the density and further k-points of its own for the field's response): 26 s on 16 vCPUs (AMD EPYC).", "pydefect, finite-size charge corrections, 9 runs: 2 to 4 s each on 4 vCPUs, summing to 23 s.", "Its runs, timed or not, include those on the perfect crystal, and any on an element, but not those behind its hull of competing phases."]}}